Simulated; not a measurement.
{"formula": "YIrGe2", "space_group": "Immm", "property": "surface energy and work function", "of": {"face": "(0 0 1)", "termination": "half a plane of Y, with 2 Ge at 1.24 Å beneath it as cut"}, "method": {"name": "r²SCAN on a slab", "program": "dft", "known_error": "In our r²SCAN tests, work functions were 0.2 eV too low on average and up to 0.7 (37 faces of 16 crystals), and five elements' mean surface energies within 21% of measurement; compounds' are untested."}, "notes": ["The surface stress is rough: in our test on one face of a metal, it went from 0.8 to 1.9 N/m with the mesh and the thickness.", "The cut leaves half of one plane on each side, and a face that ends in a whole plane can have very different values.", "The cut breaks 26.5 Y–Ge (3.25 to 3.38 Å), 10.6 Y–Ir (3.17 Å) and 5.3 Ge–Ge (2.47 to 2.49 Å) bonds per nm², for the two new faces together.", "The slab is bare and stoichiometric. A learned potential (PET-OMat) chose its cut and starting positions, from which r²SCAN relaxed it. A reconstruction may have been missed, and no other thickness was tried.", "The values leave out spin–orbit coupling."], "values": {"surface_energy_J_per_m2": 1.32, "work_function_eV": 2.74, "tensile_surface_stress_averaged_over_directions_N_per_m": -0.8, "outer_atoms_move_out_from_slab_middle_A": {"Y": -0.42}}, "structure": {"cell": {"a": 4.267, "b": 8.836, "c": 16.075}, "sites": [["Y", "4g", 0, 0.2396, 0], ["Y", "4i", 0, 0, 0.2058], ["Ir", "8l", 0, 0.2485, 0.3546], ["Ge", "4i", 0, 0, 0.4224], ["Ge", "4j", 0.5, 0, 0.0767], ["Ge", "8l", 0, 0.346, 0.201]], "relaxed_in": "r²SCAN", "starting_structure": "a calculated one from the Materials Project", "slab": {"atoms": 64, "thickness_A": 16.1, "surface_cell": {"a": 8.53, "b": 8.84, "gamma": 90.0}}}, "ground_state": {"method": "r²SCAN", "program": "dft", "energy_above_hull_meV_per_atom": 0, "magnetic_order": "none"}, "notes_on_the_results": {"notes": ["Another cut of this face gives 1.36 J/m², as the mean of its two sides."]}, "run_times": {"this_property": ["The learned potential PET-OMat, first guess at the structure, which DFT may not use (16 atoms): 12 s on 4 vCPUs (AMD EPYC).", "The learned potential PET-OMat, screening and relaxations of candidate slabs, 3 runs (at most 112 atoms): from 42 s (1 face) to 5.3 min (14 faces) on 16 vCPUs (AMD EPYC), summing to 7.3 min.", "r²SCAN relaxation in a fixed cell, 4 runs (cell with vacuum): from 47 s (32 atoms, 45 k-points, 5 steps) to 1.8 min (80 atoms, 15 k-points, 9 steps) on 16 vCPUs (AMD EPYC), summing to 5.4 min.", "r²SCAN single point, 8 runs: from 43 s (16 atoms, 980 k-points) to 2.6 min (64 atoms, 49 k-points, cell with vacuum) on 16 vCPUs (AMD EPYC), summing to 12 min.", "Together these used 6.6 vCPU-hours.", "These runs were for 4 cuts of its faces together."]}}